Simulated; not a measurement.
{"material": "amorphous Zn₄₂Ge₃₀W₂₀In₈ oxide", "nominal_atomic_percent": {"Ge": 10.95, "In": 2.92, "O": 63.5, "W": 7.3, "Zn": 15.33}, "how_its_cells_were_made": "The learned potential PET-MAD-S 1.6 cooled 6 melts of about 100 atoms (starting temperature 2900 to 3500 K) at 65 to 78 K/ps, with its pressure corrected to DFT's, to 45% of their starting temperature, and then to 300 K in a few ps. VASP, in r²SCAN+rVV10 without spin, then relaxed each glass's atoms and volume at 0 K. Springs kept the hot anions from pairing. So fast a quench leaves more disorder than a real glass has, and the composition may really crystallise or unmix.", "cell": "Number 3 of 6. One cell's values scatter about the glass's.", "atoms_in_the_cell": {"Ge": 11, "In": 2, "O": 65, "W": 8, "Zn": 16}, "structure": {"method": "A learned potential's quench, last relaxed in r²SCAN+rVV10 by our DFT code.", "cubic_cell_side_angstrom": 11.38, "positions_angstrom": {"Ge": [[0.91, 5.34, 7.62], [5.43, 5.01, 3.32], [0.43, 2.2, 3.75], [10.05, 1.25, 6.3], [9.53, 7.74, 4.27], [3.46, 6.97, 3.79], [6.53, 1.79, 11.34], [8.31, 9.4, 8.81], [5.45, 8.18, 7.9], [6.82, 4.71, 1.04], [9.38, 6.89, 7.42]], "In": [[6.66, 8.01, 4.81], [9.38, 4.48, 3.03]], "O": [[1.86, 10.35, 4.66], [7.71, 9.11, 10.43], [7.58, 1.06, 10.14], [11.15, 3.83, 3.96], [10.19, 6.2, 3.86], [0.9, 3.68, 8.19], [7.49, 5.76, 11.24], [1.22, 8.49, 6.72], [7.34, 5.16, 2.7], [2.83, 10.15, 0.66], [5.03, 1.86, 8.17], [1.88, 10.09, 9.07], [8.95, 2.67, 6.28], [8.15, 5.91, 8.13], [6.52, 1.56, 5.82], [1.59, 7.05, 4.01], [10.93, 8.79, 4.46], [3.39, 8.34, 4.91], [10.79, 5.99, 6.93], [5.65, 6.9, 9.08], [1.69, 6.42, 8.73], [10.23, 5.79, 9.9], [10.82, 1.35, 2.62], [10.59, 1.34, 7.99], [5.36, 8.66, 0.08], [5.37, 6.79, 3.65], [4.62, 1.75, 2.09], [3.19, 2.59, 5.82], [9.26, 3.02, 9.61], [3.7, 11.18, 6.83], [3.43, 4.12, 9.71], [7.02, 0.24, 3.32], [8.28, 2.82, 3.7], [5.11, 4.8, 1.55], [6.84, 9.3, 7.85], [8.92, 11.0, 8.64], [7.29, 4.72, 5.76], [2.0, 2.32, 3.07], [2.39, 1.35, 8.59], [0.25, 1.65, 5.52], [10.45, 0.86, 10.86], [9.64, 8.34, 8.36], [4.99, 2.44, 10.79], [1.29, 4.83, 11.17], [1.77, 5.22, 6.1], [3.31, 7.51, 2.11], [8.72, 7.51, 5.88], [1.75, 1.93, 11.36], [3.93, 8.98, 8.07], [4.41, 0.44, 4.22], [6.05, 9.87, 5.27], [2.91, 7.66, 10.79], [8.17, 8.33, 3.43], [11.27, 7.11, 0.85], [6.61, 3.96, 9.35], [6.16, 0.27, 0.78], [5.63, 7.2, 6.44], [3.62, 5.17, 3.98], [7.39, 3.06, 0.81], [4.58, 11.04, 9.78], [5.59, 3.5, 4.23], [4.88, 9.81, 2.35], [9.27, 11.27, 5.66], [4.81, 4.46, 7.39], [10.05, 4.47, 1.1]], "W": [[3.66, 8.65, 0.72], [9.42, 1.25, 9.51], [5.4, 0.11, 2.67], [7.43, 3.04, 5.24], [4.98, 3.44, 8.95], [3.24, 11.11, 8.61], [1.33, 8.73, 5.0], [11.05, 5.6, 0.09]], "Zn": [[6.41, 5.65, 7.36], [1.65, 3.01, 9.84], [8.47, 4.79, 9.69], [4.13, 10.11, 5.25], [3.43, 2.0, 0.68], [6.71, 7.4, 10.62], [1.62, 2.26, 6.93], [6.19, 10.33, 10.72], [2.14, 8.25, 8.51], [3.54, 4.49, 5.9], [3.69, 2.35, 3.87], [0.55, 5.47, 4.58], [4.65, 1.41, 6.26], [0.3, 1.39, 0.99], [7.46, 11.1, 5.23], [2.76, 5.83, 10.29]]}}, "density": {"method": "The volume that VASP's r²SCAN+rVV10 gave after the learned potential's quench.", "known_error": "It was 4% from the measured density (root mean square) in 45 oxide glasses and dense films.", "g_per_cm3": 5.17}, "thermal_conductivity": {"method": "Calculated by the harmonic theory of Allen and Feldman, in r²SCAN+rVV10 without spin, by our plane-wave PAW DFT code. That relaxed the cell's atoms again at its volume, to 0.003 eV/Å, and found its force constants by perturbation theory, at 500 eV and Γ. They were interpolated to 4×4×4 wavevectors, with the long-ranged forces of the Born charges. A mode's diffusivity sums its couplings to the others by the heat flux, and we gave that sum's delta function a Gaussian's standard deviation of 0.98 meV, which is four spacings of the lower half of the modes. The modes have Bose–Einstein statistics, and the structure is frozen at every temperature. Anharmonicity, the long free paths of sound waves, any electrons' heat and a film's interfaces are left out.", "known_error": "It usually reads low, and it failed its check on films. For about 55 bulk oxide glasses at room temperature, it gave a median 0.8 of the measured value, and 0.65 to 1.1 for eight in ten. About a quarter of those were measured as diffusivities, which we multiplied by our own heat capacities. For 19 oxide and nitride films the median was 0.8 too, but that range was 0.5 to 1.6, and it predicted the changes between one laboratory's films no better than assuming none. In–Zn and In–Ga–Zn oxides read 0.45 to 0.75, and no oxide of Hf or Zr could be checked. Other temperatures are nearly unchecked, and the cold values can be much lower still, as Si₃N₄'s was at 100 K.", "at_300_k_w_per_m_k": 0.514, "along_x_y_and_z_at_300_k_w_per_m_k": [0.514, 0.497, 0.53], "by_temperature_w_per_m_k": {"100 K": 0.32, "150 K": 0.401, "200 K": 0.452, "250 K": 0.488, "300 K": 0.514, "400 K": 0.548, "500 K": 0.569, "600 K": 0.582}}, "dielectric_response": {"method": "Perturbation theory in r²SCAN+rVV10 by our DFT code, on a shifted 2×2×2 mesh, with the ions' part from the harmonic modes at Γ. One soft mode can dominate that part in a cell.", "known_error": "These weren't themselves checked against measurements. In 356 oxide cells both constants were a median 2% above those of a method in VASP, whose static constant erred by about 25% against measured oxides. That one was 1.6 to 1.8 times too high for five of nine films with much La or Zr, and only 0.4 to 0.6 of the four highest measured constants, those of Nb₂O₅, SrTa₂O₆, LaLuO₃ and a bismuth borate.", "electronic_dielectric_constant": 3.29, "static_dielectric_constant": 9.32, "mean_born_charges_e": {"Ge": 3.41, "In": 3.25, "O": -1.79, "W": 4.61, "Zn": 2.22}}, "run_times": ["r²SCAN+rVV10 relaxation, perturbation theory with a field and Allen–Feldman sums in our DFT code (102 atoms): 610 s on 16 vCPUs (AMD EPYC)."]}